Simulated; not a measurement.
{"formula": "SrCoTeO5", "space_group": "C2/c", "property": "orbital make-up of the electronic states", "method": {"name": "r²SCAN+U (U = 2.3 eV on Co), with Löwdin's projections of the states", "program": "our DFT code", "known_error": "In our tests on eleven compounds of Cr to Ni, VASP's U, which acts on other orbitals than our DFT code's, gave the d states 1 to 9 points more of the valence edge, in one made the lowest empty state another band's, and moved the d states' centre up by up to 0.4 eV and the anion's p down by up to 0.6 in the five where those were compared, while another choice of orbitals often changes a share by 10 to 60% of itself."}, "notes": ["Our DFT code projects the states on free atoms' orbitals, made orthogonal by Löwdin's method, and our own script averages over energy, so counts and shares are approximate.", "A shell's centre is the mean energy of the middle 80% of its filled states, over all its element's atoms, and its marks are the means around their 10% and 90% points. Its count includes its share of the bonds, so a formally empty shell has one too.", "What a shell has below the lowest energy that is counted, as in the 2s bands of N, O and F, is left out, so its count can be short.", "Energies are from the valence-band top, and states are counted down to −12 eV, or −17 for Te 5s. A shell may have gaps between its marks, so its centre is a mean and needn't be a level. Weight in a distant band can pull a mark far out, and the centre too.", "The U lowers the filled states of the shell that it acts on and raises the empty ones, so these figures depend on its size.", "The shares of the highest filled and the lowest empty state are means over any states that are degenerate with them. Those within 0.3 eV can differ, since a flatter band nearby can outweigh that state.", "The rest of the states lies in shells that aren't named, such as most elements' outer s, or in no orbital, as between the atoms. At the lowest empty state it is so large that the named shells are a poor description. Most metals' empty p shells aren't projected on, so their neighbours' counts and shares take in part of that weight.", "The empty d shell of Sr is projected on for the shares, and not for the counts.", "The d shell of Sr is wide enough to take in part of the neighbours' states, so its weight in the filled states can be too high.", "These states are calculated without spin–orbit coupling, which would split Te 5p.", "The remaining notes are on the crystal's structure and ground state.", "In our tests on oxides, the gap in r²SCAN with a U missed measured ones by 0.5 eV on average, and was about as often too wide as too narrow.", "r²SCAN+U can choose the wrong magnetic order, or give one to a crystal that really has none."], "caution": "The crystal's structure or ground state is in some doubt; see the notes after the results.", "structure": {"cell": {"a": 6.758, "b": 9.449, "c": 7.413, "beta": 112.81}, "sites": [["Sr", "4e", 0, 0.3336, 0.25], ["Co", "4e", 0, 0.6893, 0.25], ["Te", "4a", 0, 0, 0], ["O", "4e", 0, 0.0661, 0.25], ["O", "8f", 0.0944, 0.1889, 0.5863], ["O", "8f", 0.2056, 0.4471, 0.9244]], "relaxed_in": "r²SCAN+U (U = 2.3 eV on Co)", "starting_structure": "a calculated one from the Alexandria database"}, "values": {"filled_shells": {"Co 3d": {"electrons_per_atom": 7.2, "centre_eV": -2.61, "lower_mark_eV": -5.2, "upper_mark_eV": -0.3}, "Te 5s": {"electrons_per_atom": 0.7, "centre_eV": -10.34, "lower_mark_eV": -11.3, "upper_mark_eV": -6.7}, "Te 5p": {"electrons_per_atom": 1.2, "centre_eV": -6.24, "lower_mark_eV": -8.4, "upper_mark_eV": -3.8}, "O 2p": {"electrons_per_atom": 5.1, "centre_eV": -3.12, "lower_mark_eV": -6.5, "upper_mark_eV": -1.1}}, "shares_within_0.3_eV_of_the_valence_band_top_percent": {"Co 3d": 63, "O 2p": 34, "Sr 4d": 1, "the rest": 1}, "shares_within_0.3_eV_of_the_conduction_band_bottom_percent": {"O 2p": 31, "Te 5s": 23, "Co 3d": 5, "Sr 4d": 1, "the rest": 39}, "shares_of_the_highest_filled_state_percent": {"Co 3d": 59, "O 2p": 39, "the rest": 2}, "shares_of_the_lowest_empty_state_percent": {"O 2p": 29, "Te 5s": 22, "Co 3d": 3, "Sr 4d": 1, "the rest": 45}}, "ground_state": {"method": "r²SCAN+U", "program": "our DFT code", "energy_above_hull_meV_per_atom": 2, "magnetic_order": "antiferromagnetic"}, "notes_on_the_results": {"notes": ["The remaining notes are on the crystal's structure and ground state.", "The electrons with a U may settle in several states, and this is the lowest that a search found in this cell."]}, "run_times": {"this_property": ["Our DFT code, r²SCAN+U single point with density of states, 2 runs (32 atoms, 48 k-points, 432-point k-mesh for the density of states, spin-polarised): 2.6 to 4.1 min each on 16 vCPUs (AMD EPYC).", "Of these, the runs added for the analysis of the shells (methods run: r²SCAN+U) used 41 vCPU-minutes.", "Of these, the runs added for the analysis of the band edges (methods run: r²SCAN+U) used 66 vCPU-minutes.", "A calculation may also rest on runs that weren't added for it."]}}